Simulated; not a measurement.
{"formula": "BaO", "space_group": "Fm-3m", "property": "the gap and the moments in a hybrid functional", "method": {"name": "a hybrid functional, starting from the crystal as relaxed in r²SCAN", "program": "dft", "settings": {"hybrid": "PBE0"}, "run_in": "PBE0", "as_run": ["The DFT code calculated the crystal as relaxed in r²SCAN, with no atom moved, in PBE0, which has 25% exact exchange at every range, with the rest of exchange and correlation from PBE."], "in_general": "Bands and any moments are made self-consistent in the hybrid from the ground state's magnetic order, with atoms held and without spin–orbit coupling. The less a crystal screens, the more exact exchange it needs. In our tests against 125 nonmagnetic solids' measured gaps, HSE06 was mostly nearer where PBE0 gave under 5 eV, which averaged 0.5 too wide. PBE0 was nearer above. Beyond 6.5 eV both fell short. The DFT code gives the levels and the moments, and our own scripts find the band edges among them."}, "notes": ["The DFT code calculated the crystal as relaxed in r²SCAN, with no atom moved, in PBE0, which has 25% exact exchange at every range, with the rest of exchange and correlation from PBE."], "values": {"band_gap_by_PBE0_in_eV": 4.05}, "structure": {"cell": {"a": 5.544}, "sites": [["Ba", "4a", 0, 0, 0], ["O", "4b", 0.5, 0.5, 0.5]], "relaxed_in": "r²SCAN", "starting_structure": "a measured one from the Crystallography Open Database"}, "notes_on_the_results": {"notes": ["Band gap (PBE0): 4.05 eV, direct, at X. r²SCAN's own gap is 2.38 eV, and direct."]}, "run_times": {"this_calculation": ["PBE0 single point with band energies (2 atoms, 6×6×6 k-mesh, bands at 1 k-point): 4 s on 16 vCPUs (AMD EPYC)."]}}